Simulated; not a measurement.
{"formula": "IrS2", "space_group": "C2/m", "property": "Mössbauer parameters", "of": {"nucleus": "193Ir"}, "method": {"name": "r²SCAN", "program": "dft", "known_error": "These runs use's own PAW data, which differ from the ground state's."}, "notes": ["Spin–orbit coupling is left out, which can move the gradients at and beside Ir. In our tests it moved some heavy elements' by next to nothing, and Bi's in Bi₂Se₃ by over half.", "Where the asymmetry is near 1, the signs and Vzz's axis say little."], "structure": {"cell": {"a": 17.638, "b": 3.578, "c": 4.748, "beta": 90.24}, "sites": [["Ir", "2a", 0, 0, 0], ["Ir", "4i", 0.341, 0, 0.4924], ["S", "4i", 0.1211, 0, 0.7905], ["S", "4i", 0.2189, 0, 0.2628], ["S", "4i", 0.4572, 0, 0.7138]], "relaxed_in": "r²SCAN", "starting_structure": "a calculated one from the Alexandria database"}, "values": {"sites": {"Ir1": {"isomer_shift_mm_per_s": -0.44, "quadrupole_splitting_mm_per_s": 1.66, "Vzz_1e21_V_per_m2": 9.57, "asymmetry": 0.89, "Vzz_axis": "at 76° to its shortest bond (to S)"}, "Ir2": {"isomer_shift_mm_per_s": -0.33, "quadrupole_splitting_mm_per_s": -2.15, "Vzz_1e21_V_per_m2": -13.1, "asymmetry": 0.64, "Vzz_axis": "along b"}}, "mean_isomer_shift_mm_per_s": -0.37}, "ground_state": {"method": "r²SCAN", "program": "dft", "energy_above_hull_meV_per_atom": 49, "magnetic_order": "none"}, "notes_on_the_results": {"notes": ["The parameters are for atoms at rest. Velocities are for the γ ray of 73 keV. The splitting has the sign of eQVzz, for the ground level's tabulated quadrupole moment Q of +751 mb (Stone, IAEA, INDC(NDS)-0833, 2021). A site's number counts its element's sites in the structure's order.", "By Löwdin's projections in the DFT code, Ir1's d orbitals hold 7.80 electrons, and dxy + dx²−y² − (dxz + dyz)/2 − dz² is −0.02, with z along the axis of Vzz; Ir2's d orbitals hold 7.80 electrons, and dxy + dx²−y² − (dxz + dyz)/2 − dz² is −0.02, with z along the axis of Vzz. These counts move charge from anions to cations, so they compare only between sites with like neighbours, and to about 0.03 electron. A positive imbalance makes Vzz more positive, but uneven p orbitals, which aren't counted, often outweigh it.", "The isomer shift is against Ir metal, from the density at the nucleus by a straight line that is fitted to the measured shifts of 7 sites. So few sites make the known error itself unsure, and five of them are complex ions, which we calculated in salts of our own choice.", "The remaining notes are on the crystal's structure and ground state.", "The crystal lies 49 meV per atom above another structure of this formula, a measured one (COD 1538595) in space group Pnma."]}, "run_times": {"this_property": ["r²SCAN single point with electric field gradients (9 atoms, 2,750 k-points): 64 s on 16 vCPUs (Intel Xeon).", "r²SCAN single point with electric field gradients on a coarser k-mesh as a check (9 atoms, 1,260 k-points): 43 s on 4 vCPUs (Intel Xeon).", "r²SCAN single point (9 atoms, 560 k-points): 11 s on 16 vCPUs (Intel Xeon).", "Together these used 23 vCPU-minutes."]}}